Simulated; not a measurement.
{"material": "Al0.75Sc0.25N with As on 4.17% of the anion sites, stress-free", "series": ["Wurtzites with 2 As on anion sites, in a cell of 48 formula units, stress-free: the host changes", "Al0.75Sc0.25N with n As on anion sites, in a cell of 48 formula units, stress-free: the number n changes"], "method": "Plane-wave PAW DFT in our DFT code, with static nuclei, in a neutral periodic cell of 48 formula units, Al36Sc12N46As2. Structures were searched with the learned potential PET-MAD, which also proposed the steps, and relaxed on r²SCAN+rVV10's forces at the k-point (¼, ¼, ¼). Values in r²SCAN, PBEsol and LDA are each relaxed again in that functional, on its own lattice, and HSE06's are single points on the r²SCAN+rVV10 structures. Energies, gaps and charges are taken on four k-points that include Γ, after a search for lower electronic states, which also tries spin in the main method, and in the others if the gap is narrow. A gap is between the last filled and the first empty level there, a defect's included. The smooth cutoff is centred at 570 eV, or 510 eV in HSE06. The cell's size and c/a are free, and it keeps its hexagonal or cubic shape. The cations are in one fixed quasi-random arrangement. Coordinations are Hoppe's effective ones, with their weighted bond lengths. PET-MAD tried each compensating vacancy or guest anion on each site in turn, separately in each stress-free phase. The layered structure is the wurtzite's own cell, relaxed with each column's mean buckling held at zero, so it needn't be a minimum. Rock salt and zinc blende have a quasi-random arrangement of their own. Two cells' levels are lined up by the mean electrostatic potential at their N atoms. There is no vibrational, surface or interface energy.", "known_errors": ["The checks against measurements give mean differences, for r²SCAN+rVV10 unless another method is named. Our marks were set beforehand. A value's is in brackets, and changes between compositions or stresses have to be within 50% of their size, with 80% going the right way.", "The lattice constant a, against AlScN and GaScN films: 0.8% off on 13 values (mark 1%); the changes are 31% off; 9 of 9 go the right way. This met our marks.", "The ratio c/a, against AlScN, AlBN, GaScN and ZnMgO films: 0.9% off on 20 values (mark 1.5%); the changes are 33% off; 12 of 12 go the right way. This met our marks.", "The HSE06 gap, against AlScN, AlBN, AlYN and ZnMgO films: 12% off on 13 values (mark 10%); the changes are 39% off; 7 of 8 go the right way. This missed our marks.", "The dopant's share past which rock salt is lower than wurtzite, against where it first appears in films: 33% off on 4 values (mark 25%). This missed our marks. It's 49% against 35 to 40% in AlScN, 37% against 58% in ZnMgO, and 19% against 30% in AlCrN.", "Other dopants weren't checked, nor the effects of vacancies or strain.", "VASP's r²SCAN+rVV10 differs by 1% on 7 energies (of 339 meV per formula unit on average).", "In undoped crystals, on 33 energies (of 350 meV per formula unit on average), the differences from the RPA are 3% for r²SCAN+rVV10, 5% for r²SCAN, 9% for PBEsol, 6% for LDA and 4% for HSE06.", "A doped cell's stress-free phases are searched twice, the second time harder. So a lower form may remain.", "Another quasi-random arrangement of the dopants changed 36 energies between phases by 5% on average, and 27 meV per formula unit at most."], "energy_over_the_wurtzite_phase_meV_per_formula_unit": {"layered hexagonal (held flat)": {"r²SCAN+rVV10": 206.2, "r²SCAN": 215.2, "PBEsol": 165.6, "LDA": 161.0, "HSE06": 206.1, "methods_agree_on_the_sign": "yes"}, "rock salt": {"r²SCAN+rVV10": 269.1, "r²SCAN": 311.5, "PBEsol": 179.0, "LDA": 163.1, "HSE06": 273.0, "methods_agree_on_the_sign": "yes"}, "zinc blende": {"r²SCAN+rVV10": 106.8, "r²SCAN": 105.5, "PBEsol": 100.3, "LDA": 104.9, "HSE06": 108.8, "methods_agree_on_the_sign": "yes"}}, "lowest_of_these": {"r²SCAN+rVV10": "wurtzite", "r²SCAN": "wurtzite", "PBEsol": "wurtzite", "LDA": "wurtzite", "HSE06": "wurtzite"}, "changes": {"from": "AlN with Sc on 25% of the cation sites, stress-free", "the layered hexagonal (held flat) phase's energy over the wurtzite phase's, in meV per formula unit": {"r²SCAN+rVV10": 94.6, "r²SCAN": 92.9, "PBEsol": 90.8, "LDA": 94.6, "HSE06": 96.4, "methods_agree_on_the_sign": "yes"}, "the rock salt phase's energy over the wurtzite phase's, in meV per formula unit": {"r²SCAN+rVV10": 111.4, "r²SCAN": 109.1, "PBEsol": 104.5, "LDA": 109.7, "HSE06": 112.7, "methods_agree_on_the_sign": "yes"}, "the zinc blende phase's energy over the wurtzite phase's, in meV per formula unit": {"r²SCAN+rVV10": 7.0, "r²SCAN": 6.6, "PBEsol": 6.9, "LDA": 8.4, "HSE06": 5.1, "methods_agree_on_the_sign": "yes"}, "the wurtzite phase's gap, in eV": {"r²SCAN+rVV10": -1.04, "r²SCAN": -1.06, "PBEsol": -0.97, "LDA": -0.98, "HSE06": -1.19, "methods_agree_on_the_sign": "yes"}, "the wurtzite phase's last filled and first empty levels, in eV": {"HSE06": [0.76, -0.42]}}, "phases": {"wurtzite": {"search": "PET-MAD relaxed 171 starts, of which 171 kept this phase, and r²SCAN+rVV10 refined 13.", "r²SCAN+rVV10": {"a_A": 3.256, "c_A": 5.043, "c_over_a": 1.549, "mean_u": 0.3919, "least_and_most_buckling_of_a_column_A": [0.12, 0.65], "volume_per_cation_site_A3": 23.15, "by_element": {"Al": {"coordination": 3.8, "bond_A": 1.905, "bader_charge_e": 2.48}, "Sc": {"coordination": 3.9, "bond_A": 2.095, "bader_charge_e": 1.88}, "N": {"coordination": 3.8, "bond_A": 1.934, "bader_charge_e": -2.35}, "As": {"coordination": 4.3, "bond_A": 2.402, "bader_charge_e": -2.11}}}, "r²SCAN": {"a_A": 3.26, "c_A": 5.054}, "PBEsol": {"a_A": 3.26, "c_A": 5.038}, "LDA": {"a_A": 3.235, "c_A": 4.992}, "gap_eV": {"r²SCAN+rVV10": 2.89, "r²SCAN": 2.91, "PBEsol": 2.46, "LDA": 2.42, "HSE06": 3.62}, "lowest_sites_found": [{"what": "As", "bonded_sites": ["Al", "Al", "Al", "Sc"]}, {"what": "As", "bonded_sites": ["Al", "Al", "Al", "Sc"]}]}, "layered hexagonal (held flat)": {"r²SCAN+rVV10": {"a_A": 3.422, "c_A": 4.357, "c_over_a": 1.273, "mean_u": 0.5, "least_and_most_buckling_of_a_column_A": [0.0, 0.0], "volume_per_cation_site_A3": 22.09, "by_element": {"Al": {"coordination": 4.2, "bond_A": 1.96, "bader_charge_e": 2.5}, "Sc": {"coordination": 4.6, "bond_A": 2.121, "bader_charge_e": 1.86}, "N": {"coordination": 4.3, "bond_A": 1.99, "bader_charge_e": -2.36}, "As": {"coordination": 4.9, "bond_A": 2.327, "bader_charge_e": -2.08}}}, "r²SCAN": {"a_A": 3.426, "c_A": 4.366}, "PBEsol": {"a_A": 3.43, "c_A": 4.341}, "LDA": {"a_A": 3.404, "c_A": 4.297}, "gap_eV": {"r²SCAN+rVV10": 1.69, "r²SCAN": 1.71, "PBEsol": 1.34, "LDA": 1.28, "HSE06": 2.45}, "last_filled_and_first_empty_levels'_shifts_from_the_wurtzite_phase_eV": {"HSE06": [1.01, -0.16]}}, "rock salt": {"search": "PET-MAD relaxed 171 starts, of which 171 kept this phase, and r²SCAN+rVV10 refined 18.", "r²SCAN+rVV10": {"a_A": 4.234, "volume_per_cation_site_A3": 18.97, "by_element": {"Al": {"coordination": 5.4, "bond_A": 2.054, "bader_charge_e": 2.51}, "Sc": {"coordination": 5.9, "bond_A": 2.179, "bader_charge_e": 1.9}, "N": {"coordination": 5.6, "bond_A": 2.077, "bader_charge_e": -2.36}, "As": {"coordination": 5.9, "bond_A": 2.366, "bader_charge_e": -2.29}}}, "r²SCAN": {"a_A": 4.241}, "PBEsol": {"a_A": 4.234}, "LDA": {"a_A": 4.198}, "gap_eV": {"r²SCAN+rVV10": 1.14, "r²SCAN": 1.18, "PBEsol": 0.69, "LDA": 0.6, "HSE06": 1.78}, "last_filled_and_first_empty_levels'_shifts_from_the_wurtzite_phase_eV": {"HSE06": [1.58, -0.26]}, "lowest_sites_found": [{"what": "As", "bonded_sites": ["Al", "Al", "Al", "Al", "Al", "Al"]}, {"what": "As", "bonded_sites": ["Al", "Al", "Al", "Al", "Al", "Sc"]}]}, "zinc blende": {"search": "PET-MAD relaxed 171 starts, of which 171 kept this phase, and r²SCAN+rVV10 refined 18.", "r²SCAN+rVV10": {"a_A": 4.539, "volume_per_cation_site_A3": 23.38, "by_element": {"Al": {"coordination": 3.8, "bond_A": 1.912, "bader_charge_e": 2.47}, "Sc": {"coordination": 4.0, "bond_A": 2.082, "bader_charge_e": 1.88}, "N": {"coordination": 3.8, "bond_A": 1.938, "bader_charge_e": -2.33}, "As": {"coordination": 4.0, "bond_A": 2.316, "bader_charge_e": -2.27}}}, "r²SCAN": {"a_A": 4.546}, "PBEsol": {"a_A": 4.543}, "LDA": {"a_A": 4.506}, "gap_eV": {"r²SCAN+rVV10": 2.41, "r²SCAN": 2.44, "PBEsol": 1.96, "LDA": 1.95, "HSE06": 2.98}, "last_filled_and_first_empty_levels'_shifts_from_the_wurtzite_phase_eV": {"HSE06": [0.16, -0.49]}, "lowest_sites_found": [{"what": "As", "bonded_sites": ["Al", "Al", "Al", "Al"]}, {"what": "As", "bonded_sites": ["Al", "Al", "Al", "Al"]}]}}, "r²SCAN+rVV10_structure_of_the_wurtzite_phase": {"cell_A": [[9.767, 0.0, 0.0], [0.0, 11.278, 0.0], [0.0, 0.0, 10.087]], "fractional_positions": {"Al": "0.9970 0.0015 0.0007; 0.1602 0.2543 0.0000; 0.9967 0.1603 0.2515; 0.1373 0.4103 0.2589; 0.9899 0.0013 0.5060; 0.1469 0.2533 0.5052; 0.9925 0.1677 0.7553; 0.1531 0.4160 0.7486; 0.9976 0.4985 0.9981; 0.9969 0.6649 0.2548; 0.1269 0.9092 0.2633; 0.9907 0.4984 0.5088; 0.1477 0.7514 0.5123; 0.9886 0.6637 0.7523; 0.1505 0.9166 0.7441; 0.3286 0.2008 0.2733; 0.5322 0.4027 0.2742; 0.5146 0.2459 0.5045; 0.3335 0.5019 0.9659; 0.5054 0.7467 0.9935; 0.5388 0.9109 0.2652; 0.5188 0.7491 0.5125; 0.5125 0.9105 0.7429; 0.8352 0.2463 0.0013; 0.6731 0.1585 0.2597; 0.6788 0.9973 0.5084; 0.8340 0.2479 0.5074; 0.6760 0.1637 0.7515; 0.8382 0.4147 0.7554; 0.6690 0.4977 0.9951; 0.8379 0.7479 0.0029; 0.8373 0.9150 0.2556; 0.6821 0.5018 0.5115; 0.8337 0.7488 0.5047; 0.6797 0.6687 0.7582; 0.8386 0.9135 0.7523", "Sc": "0.1598 0.7477 0.9917; 0.3307 0.0001 0.9502; 0.4991 0.2563 0.0026; 0.3325 0.9928 0.4829; 0.3264 0.1730 0.7242; 0.5084 0.4174 0.7303; 0.3335 0.7234 0.2715; 0.3268 0.4966 0.4805; 0.3324 0.6723 0.7260; 0.6719 0.9950 0.9963; 0.8378 0.4071 0.2468; 0.6703 0.6605 0.2409", "N": "0.9901 0.0012 0.1922; 0.1555 0.2528 0.1958; 0.9943 0.1622 0.4424; 0.1378 0.4095 0.4439; 0.9933 0.0058 0.6929; 0.1394 0.2572 0.6899; 0.9981 0.1668 0.9455; 0.1608 0.4183 0.9386; 0.0017 0.5077 0.1869; 0.1431 0.7569 0.1991; 0.9945 0.6611 0.4470; 0.1405 0.9094 0.4504; 0.9951 0.5016 0.6964; 0.1410 0.7550 0.6987; 0.9841 0.6555 0.9385; 0.1468 0.9214 0.9300; 0.5086 0.2464 0.2184; 0.3285 0.1888 0.4648; 0.5259 0.4105 0.4637; 0.3320 0.9835 0.7025; 0.5191 0.2384 0.6897; 0.3198 0.1828 0.9321; 0.5041 0.4286 0.9346; 0.5152 0.7664 0.1815; 0.3325 0.6904 0.4793; 0.5259 0.9072 0.4518; 0.3161 0.4900 0.6901; 0.5256 0.7503 0.6950; 0.3440 0.6664 0.9358; 0.5070 0.9021 0.9273; 0.6814 0.9996 0.2053; 0.8333 0.2316 0.1902; 0.6744 0.1600 0.4494; 0.8336 0.4119 0.4551; 0.6758 0.9987 0.6985; 0.8334 0.2503 0.6964; 0.6762 0.1709 0.9384; 0.8354 0.4113 0.9478; 0.6660 0.4849 0.1831; 0.8451 0.7559 0.1930; 0.6727 0.6620 0.4502; 0.8356 0.9126 0.4468; 0.6897 0.5099 0.6981; 0.8350 0.7524 0.6939; 0.6737 0.6644 0.9511; 0.8473 0.9072 0.9400", "As": "0.3331 0.0014 0.2059; 0.3395 0.5074 0.2071"}}, "run_times": ["one phase's search with PET-MAD, and its r²SCAN+rVV10 relaxations in our DFT code, 6 runs (96 atoms): 597 to 2,074 s each on 8 vCPUs (AMD EPYC 9755, Intel Xeon).", "one route's r²SCAN+rVV10 relaxations and elastic bands in our DFT code, with starts and steps from PET-MAD (96 atoms): 754 s on 8 vCPUs (AMD EPYC 9755).", "r²SCAN+rVV10 single points in our DFT code, with a search for lower electronic states and Bader charges (96 atoms): 867 s on 8 vCPUs (AMD EPYC 9755).", "the phases, bands and saddle relaxed again in r²SCAN, in our DFT code, with steps from PET-MAD (96 atoms): 639 s on 8 vCPUs (AMD EPYC 9755).", "r²SCAN single points in our DFT code, with a search for lower electronic states (96 atoms): 334 s on 8 vCPUs (AMD EPYC 9755).", "the phases, bands and saddle relaxed again in PBEsol, in our DFT code, with steps from PET-MAD (96 atoms): 523 s on 8 vCPUs (AMD EPYC 9755).", "PBEsol single points in our DFT code, with a search for lower electronic states (96 atoms): 174 s on 8 vCPUs (AMD EPYC 9755).", "the phases, bands and saddle relaxed again in LDA, in our DFT code, with steps from PET-MAD (96 atoms): 507 s on 8 vCPUs (AMD EPYC 9755).", "LDA single points in our DFT code, with a search for lower electronic states (96 atoms): 180 s on 8 vCPUs (AMD EPYC 9755).", "HSE06 single points in our DFT code, with a search for lower electronic states (96 atoms): 50 s on one H100."]}